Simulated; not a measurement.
{"formula": "BaMoO4", "space_group": "I4_1/a", "property": "the optical frequencies, with the atoms that move in each", "method": {"name": "lattice dynamics at Γ, starting from the crystal as relaxed in B3LYP", "program": "our DFT code", "run_in": "B3LYP", "as_run": ["Our DFT code calculated the vibrations at Γ by perturbation theory in B3LYP, for the relaxed crystal. The force constants come from a coarser k-mesh than usual, and are corrected by the change that r²SCAN shows between the two."], "in_general": "The harmonic frequencies at the zone centre of the primitive cell are calculated in the ground state's own method and magnetic order, for a metal or an insulator. They leave out the longitudinal shift, anharmonicity and the rest of the zone, so they can't show that a crystal is stable. Against 15 or more crystals' measurements, r²SCAN's and HSE06's highest frequency was typically 2 or 3% off, more if soft. Our DFT code gives the force constants, or VASP the forces on displaced atoms, from which our own scripts take them. The scripts impose the crystal's symmetry and the acoustic sum rule, and find the modes."}, "notes": ["Our DFT code calculated the vibrations at Γ by perturbation theory in B3LYP, for the relaxed crystal. The force constants come from a coarser k-mesh than usual, and are corrected by the change that r²SCAN shows between the two."], "structure": {"origin_choice": 2, "cell": {"a": 5.682, "c": 12.956}, "sites": [["Ba", "4a", 0, 0.25, 0.125], ["Mo", "4b", 0, 0.25, 0.625], ["O", "16f", 0.1161, 0.0183, 0.701]], "relaxed_in": "B3LYP", "starting_structure": "a measured one from the Crystallography Open Database"}, "values": {"lowest_optical_vibration_at_Γ_in_cm⁻¹": 81, "highest_vibration_at_Γ_without_the_longitudinal_shift_in_cm⁻¹": 912}, "notes_on_the_results": {"notes": ["Optical vibrations at Γ in cm⁻¹, each with the element that has the largest share of its kinetic energy: 81 (×2, 79% Ba), 83 (50% Mo), 102 (×2, 45% O), 103 (×2, 43% Mo), 111 (54% Ba), 122 (70% Ba), 131 (×2, 75% O), 146 (100% O), 181 (×2, 87% O), 205 (100% O), 290 (85% O), 320 (100% O), 321 (×2, 81% O), 322 (99% O), 354 (92% O), 362 (×2, 87% O), 369 (100% O), 369 (98% O), 796 (×2, 77% O), 800 (80% O), 811 (×2, 77% O), 842 (78% O), 910 (100% O), 912 (100% O). In a polar crystal these are the transverse frequencies.", "Each element's frequency in cm⁻¹, if one of its atoms moved in every primitive cell, all in step, with the other atoms held, as a root mean square over sites and directions: Ba 91, Mo 408 and O 498. The root mean square of all the frequencies at Γ, with the three acoustic ones as zero, is 441 cm⁻¹."]}, "run_times": {"this_calculation": ["Our DFT code, B3LYP DFPT Γ-point phonons with their ground state (12 atoms, 16 k-points): 9.7 min on 16 vCPUs (Intel Xeon).", "Our DFT code, r²SCAN DFPT Γ-point phonons with their ground state (12 atoms, 16 k-points): 2.8 min on 4 vCPUs (Intel Xeon).", "Our DFT code, r²SCAN DFPT Γ-point phonons with their ground state (12 atoms, 4×4×4 k-mesh): 1.9 min on 16 vCPUs (Intel Xeon).", "Together these used 3.3 vCPU-hours."]}}